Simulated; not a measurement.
{"formula": "Mn3P2", "space_group": "Pnma", "property": "Bader charges", "method": {"name": "r²SCAN, with Bader's analysis of the density", "program": "our DFT code", "known_error": "In our tests on over 100 crystals, our DFT code's and VASP's mean charges of an element differed by 0.01 e in the median, and by about 0.3 e at most, in perchlorates, where our DFT code's match a calculation with all the electrons."}, "notes": ["Sites are numbered by element in the order of the structure's list, and are given only where an element's atoms differ by 0.05 e or more.", "A Bader charge is not an oxidation state: in a salt it's usually smaller, and in an alloy it also counts how the atoms share the space.", "Our own script averages the atoms' charges, and gives any maximum of the density on a bond between two like atoms of a non-metal or metalloid to those atoms.", "Electrons between the atoms, as in an electride, count as an atom's unless the density has a maximum there.", "The remaining notes are on the crystal's structure and ground state.", "r²SCAN can give a metal moments that are too large, or that the real one lacks, and can choose the wrong order.", "r²SCAN's large moments on Mn made several metals' volumes over 5% too large in our tests."], "caution": "The crystal's structure or ground state is in some doubt; see the notes after the results.", "structure": {"cell": {"a": 8.96, "b": 3.398, "c": 9.34}, "sites": [["Mn", "4c", 0.0544, 0.25, 0.1297], ["Mn", "4c", 0.2172, 0.25, 0.7923], ["Mn", "4c", 0.3708, 0.25, 0.0533], ["P", "4c", 0.3134, 0.25, 0.4841], ["P", "4c", 0.4852, 0.25, 0.8216]], "relaxed_in": "r²SCAN", "starting_structure": "a calculated one from the Alexandria database"}, "values": {"mean_charges_e": {"Mn": 0.82, "P": -1.22}, "charges_of_unlike_sites_e": {"Mn1": 0.85, "Mn2": 0.79, "Mn3": 0.8}, "mean_basin_volumes_Å3": {"Mn": 11.3, "P": 18.6}}, "ground_state": {"method": "r²SCAN", "program": "our DFT code", "energy_above_hull_meV_per_atom": 5, "magnetic_order": "antiferromagnetic"}, "notes_on_the_results": {"notes": ["The remaining notes are on the crystal's structure and ground state.", "Another structure of this formula, one built by analogy with a form of Mn₃As₂, in space group C2/m, lies 5 meV per atom below the crystal."]}, "run_times": {"this_property": ["Our DFT code, r²SCAN single point with Bader charges (20 atoms, 320 k-points, spin-polarised): 2.2 min on 16 vCPUs (Intel Xeon)."]}}